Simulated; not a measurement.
{"formula": "CeInSiS4", "space_group": "P-1", "property": "Bader charges", "method": {"name": "r²SCAN+rVV10, with Bader's analysis of the density", "program": "our DFT code", "known_error": "In our tests on over 100 crystals, our DFT code's and VASP's mean charges of an element differed by 0.01 e in the median, and by about 0.3 e at most, in perchlorates, where our DFT code's match a calculation with all the electrons."}, "notes": ["A Bader charge is not an oxidation state: in a salt it's usually smaller, and in an alloy it also counts how the atoms share the space.", "Our own script averages the atoms' charges, and gives any maximum of the density on a bond between two like atoms of a non-metal or metalloid to those atoms.", "The remaining notes are on the crystal's structure and ground state.", "r²SCAN leaves the 4f electron of trivalent Ce at the Fermi level, which can make an insulator a metal. A partly filled 4f shell has several states in r²SCAN, and a calculation can end in one that is up to 0.1 eV per atom above the lowest.", "r²SCAN+rVV10 can choose the wrong magnetic order, or give one to a crystal that really has none."], "caution": "The crystal's structure or ground state is in some doubt; see the notes after the results.", "values": {"mean_charges_e": {"Ce": 1.91, "In": 0.76, "Si": 2.69, "S": -1.34}, "mean_basin_volumes_Å3": {"Ce": 20.1, "In": 28.7, "Si": 5.4, "S": 29.8}}, "structure": {"cell": {"a": 6.535, "b": 6.541, "c": 8.531, "alpha": 89.21, "beta": 72.13, "gamma": 87.65}, "sites": [["Ce", "2i", 0.2369, 0.2318, 0.445], ["In", "2i", 0.2651, 0.257, 0.9286], ["Si", "2i", 0.212, 0.7503, 0.6902], ["S", "2i", 0.0071, 0.499, 0.7233], ["S", "2i", 0.0067, 0.9932, 0.263], ["S", "2i", 0.3958, 0.7646, 0.4351], ["S", "2i", 0.4062, 0.7365, 0.8458]], "relaxed_in": "r²SCAN+rVV10", "starting_structure": "a calculated one from the Alexandria database"}, "ground_state": {"method": "r²SCAN+rVV10", "program": "our DFT code", "energy_above_hull_meV_per_atom": 41, "magnetic_order": "antiferromagnetic"}, "notes_on_the_results": {"notes": ["The remaining notes are on the crystal's structure and ground state.", "The crystal's relaxation began in space group P2_1/m with 14 atoms in the primitive cell, and didn't keep that symmetry.", "Beside the open 4f shell of trivalent Ce, the gap in r²SCAN+rVV10 usually opens at the 4f levels, and one of this size was typically a third of HSE06's in our tests."]}, "run_times": {"this_property": ["Our DFT code, r²SCAN+rVV10 single point with Bader charges (28 atoms, 60 k-points, spin-polarised): 30 min on 16 vCPUs (Intel Xeon)."]}}